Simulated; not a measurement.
{"formula": "K2ScGaBr6", "space_group": "R-3", "property": "spin–orbit splittings at the band edges", "method": {"name": "r²SCAN with spin–orbit coupling", "program": "dft", "known_error": "In our tests on 11 semiconductors with no atom heavier than tellurium, r²SCAN's split-off energies were typically 5% under the measured ones (in Carrier and Wei, arXiv:cond-mat/0403409), while its gaps are usually too narrow, and its spin splittings have had only one test against measurement (Sakano et al., arXiv:1205.3005)."}, "notes": ["The bands, and so the gap, were made self-consistent with spin–orbit coupling, with no atom moved.", "The crystal has an inversion, which with time reversal keeps every level twofold, so no band's spins are split.", "Coordinates of k are in the reciprocal axes of the conventional cell.", "The remaining notes are on the crystal's structure and ground state.", "The gap of a halide in r²SCAN+rVV10 is typically 25 to 35% too narrow, by our tests."], "caution": "The crystal's structure or ground state is in some doubt; see the notes after the results.", "structure": {"cell": {"a": 7.924, "c": 18.01}, "sites": [["K", "6c", 0, 0, 0.2385], ["Sc", "3a", 0, 0, 0], ["Ga", "3b", 0, 0, 0.5], ["Br", "18f", 0.0343, 0.4266, 0.7506]], "relaxed_in": "r²SCAN+rVV10", "starting_structure": "a calculated one from the Alexandria database"}, "values": {"r²SCAN_gap_without_the_coupling_eV": 2.64, "r²SCAN_gap_with_the_coupling_eV": 2.63, "valence_top_at": "zone-boundary point k = (0.5, 0, 0.5)", "conduction_bottom_at": "zone-boundary point k = (0.5, 0, 0.5)", "valence_spin_splitting_meV": 0, "valence_spin_splitting_coefficient_α_eV_Å": 0, "conduction_spin_splitting_meV": 0, "conduction_spin_splitting_coefficient_α_eV_Å": 0}, "ground_state": {"method": "r²SCAN+rVV10", "program": "dft", "energy_above_hull_meV_per_atom": 65, "magnetic_order": "none"}, "notes_on_the_results": {"notes": ["Without the coupling, the conduction edge at the zone-boundary point k = (0.5, 0, 0.5) has three levels within 239 meV. With it, the second pair of levels there lies 165 meV higher than the first, and the third 242 meV higher. The closest fit to one threefold level has a split-off energy of 36 meV. That doesn't count as a value, since unrelated levels can fit so small an energy by chance.", "Without the coupling, the valence edge isn't a threefold level that lies clear of the other bands, so it gets no split-off energy.", "The remaining notes are on the crystal's structure and ground state.", "The crystal's relaxation moved far from the starting structure.", "The crystal's relaxation began in space group R3 with 10 atoms in the primitive cell, and ended within 0.03 Å of the higher symmetry of space group R-3."]}, "run_times": {"this_property": ["r²SCAN single point, 2 runs (10 atoms): 11 s (3×3×3 k-mesh) and 16 s (5×5×5 k-mesh) on 4 vCPUs (Intel Xeon).", "r²SCAN single point with band energies, 2 runs (10 atoms, 3×3×3 k-mesh): 22 s (bands at 41 k-points) and 23 s (bands at 48 k-points) on 4 vCPUs (Intel Xeon).", "r²SCAN+SOC single point with band energies (10 atoms, 3×3×3 k-mesh, with a search for the band edges over many further k-points): 18 s on 16 vCPUs (Intel Xeon).", "Together these used 9.6 vCPU-minutes."]}}